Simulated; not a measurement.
{"formula": "CsIn3O5", "space_group": "Pnma", "property": "phonon spectrum", "method": {"name": "harmonic phonons by finite displacements in r²SCAN", "program": "The DFT code for the forces and phonopy 4.13 for the interpolation, with our own scripts for the force constants and sums", "known_error": "In our tests of r²SCAN on insulators without moments, the highest optical frequency at Γ, without any longitudinal shift, was typically 1.3% from the measured one (91 crystals) and the entropy at 298 K 1.2% (62), with nine in ten within about 6 and 4%, but one soft polar mode was 30% too low."}, "notes": ["The force constants are from frozen waves at 8 distinct wavevectors, on a superlattice that is at least 6 Å across.", "The LO–TO splitting is from Born charges and ε∞ found by perturbation theory with r²SCAN.", "On a superlattice under 10 Å across the displacements may be off by 5% or more, since it has few of the long waves on which they rest.", "The sums over the modes are given whether or not the crystal survives to each temperature, and leave out anharmonicity and thermal expansion.", "An instability between the calculated wavevectors could be missed, as could a weak one to a uniform strain.", "The Debye temperature is that of a Debye spectrum with the same mean frequency, and can lie far from the usual one, which rests on the sound waves.", "The dispersion's lines are in the reciprocal axes of the conventional cell, and run from Γ up to the wave that doubles the primitive cell. A point with * is interpolated, which is least sure for the lowest branches, and can make a real mode imaginary. At ζ = 0 the longitudinal modes have their shift for that direction. On a superlattice under 10 Å across, a low mode with * can be off by half or more, as one was in our test of HfVGe. Only the lowest and the highest modes are listed, and … stands for the rest.", "Wavevectors q are in the reciprocal axes of the conventional cell.", "The remaining notes are on the crystal's structure and ground state.", "The gap of an oxide of Zn, Cd, In or tetravalent Sn in r²SCAN is often half the real one."], "structure": {"cell": {"a": 10.181, "b": 3.358, "c": 16.517}, "sites": [["Cs", "4c", 0.0345, 0.25, 0.121], ["In", "4c", 0.104, 0.25, 0.6652], ["In", "4c", 0.1861, 0.25, 0.3206], ["In", "4c", 0.3557, 0.25, 0.9903], ["O", "4c", 0.0251, 0.25, 0.4237], ["O", "4c", 0.2179, 0.25, 0.5578], ["O", "4c", 0.2283, 0.25, 0.8899], ["O", "4c", 0.3141, 0.25, 0.2205], ["O", "4c", 0.4266, 0.25, 0.7723]], "relaxed_in": "r²SCAN", "starting_structure": "a calculated one from the Materials Project"}, "values": {"has_imaginary_modes": false, "highest_frequency_cm-1": 639, "optical_frequencies_at_gamma_cm-1": [21, 37, 39, 41, 45, 46, 51, 55, 57, 57, 59, 68, 69, 70, 72, 73, 74, 77, 80, 81, 82, 87, 91, 92, 98, 105, 108, 108, 109, 109, 109, 116, 139, 140, 142, 147, 154, 170, 173, 180, 192, 193, 195, 196, 201, 202, 207, 207, 211, 223, 230, 238, 238, 280, 289, 289, 289, 289, 289, 294, 300, 348, 349, 358, 367, 368, 370, 371, 371, 375, 376, 376, 408, 409, 414, 414, 420, 424, 424, 433, 442, 449, 458, 466, 469, 476, 477, 478, 484, 492, 509, 509, 510, 510, 523, 530, 539, 545, 556, 571, 578, 623, 623, 628, 639], "frequencies_at_zone_boundary_cm-1": {"q = (0, 0, 1/2)": [18, 18, 24, 24, 40, 40, 42, 42, 47, 47, 48, 48, 65, 65, 67, 67, 71, 71, 73, 73, 77, 77, 82, 82, 86, 86, 92, 92, 106, 106, 108, 108, 110, 110, 135, 135, 142, 142, 160, 160, 170, 170, 183, 183, 195, 195, 201, 201, 206, 206, 207, 207, 227, 227, 238, 238, 289, 289, 289, 289, 291, 291, 298, 298, 348, 348, 363, 363, 370, 370, 371, 371, 375, 375, 409, 409, 414, 414, 418, 418, 425, 425, 441, 441, 456, 456, 472, 472, 477, 477, 490, 490, 509, 509, 510, 510, 522, 522, 541, 541, 553, 553, 579, 579, 623, 623, 638, 638], "q = (1/2, 0, 0)": [32, 32, 32, 32, 40, 40, 45, 45, 53, 53, 59, 59, 60, 60, 63, 63, 73, 73, 74, 74, 80, 80, 81, 81, 92, 92, 93, 93, 106, 106, 110, 110, 113, 113, 119, 119, 141, 141, 148, 148, 167, 167, 190, 190, 197, 197, 201, 201, 207, 207, 214, 214, 218, 218, 238, 238, 289, 289, 289, 289, 289, 289, 292, 292, 350, 350, 364, 364, 372, 372, 374, 374, 380, 380, 408, 408, 413, 413, 414, 414, 432, 432, 446, 446, 450, 450, 468, 468, 476, 476, 480, 480, 510, 510, 510, 510, 528, 528, 534, 534, 564, 564, 576, 576, 625, 625, 631, 631], "q = (1/2, 0, 1/2)": [33, 33, 37, 37, 38, 38, 45, 45, 47, 47, 59, 59, 63, 63, 69, 69, 73, 73, 74, 74, 80, 80, 81, 81, 91, 91, 93, 93, 101, 101, 107, 107, 109, 109, 126, 126, 140, 140, 148, 148, 176, 176, 181, 181, 198, 198, 201, 201, 207, 207, 215, 215, 219, 219, 238, 238, 289, 289, 289, 289, 289, 289, 292, 292, 353, 353, 355, 355, 372, 372, 374, 374, 387, 387, 408, 408, 411, 411, 414, 414, 434, 434, 441, 441, 455, 455, 471, 471, 473, 473, 480, 480, 510, 510, 510, 510, 529, 529, 533, 533, 567, 567, 572, 572, 627, 627, 630, 630], "q = (0, 1/2, 1/2)": [45, 45, 46, 46, 50, 50, 52, 52, 76, 76, 91, 91, 110, 110, 113, 113, 117, 117, 124, 124, 124, 124, 135, 135, 136, 136, 138, 138, 143, 143, 145, 145, 155, 155, 158, 158, 174, 174, 184, 184, 186, 186, 191, 191, 205, 205, 206, 206, 236, 236, 250, 250, 271, 271, 277, 277, 292, 292, 298, 298, 308, 308, 310, 310, 354, 354, 354, 354, 397, 397, 397, 397, 407, 407, 413, 413, 429, 429, 431, 431, 442, 442, 454, 454, 457, 457, 464, 464, 472, 472, 486, 486, 504, 504, 516, 516, 516, 516, 528, 528, 580, 580, 583, 583, 587, 587, 596, 596], "q = (0, 1/2, 0)": [45, 45, 46, 46, 50, 50, 52, 52, 77, 77, 90, 90, 110, 110, 113, 113, 118, 118, 122, 122, 129, 129, 132, 132, 134, 134, 136, 136, 145, 145, 146, 146, 155, 155, 158, 158, 174, 174, 184, 184, 186, 186, 192, 192, 204, 204, 206, 206, 236, 236, 251, 251, 270, 270, 278, 278, 294, 294, 296, 296, 309, 309, 309, 309, 354, 354, 354, 354, 396, 396, 398, 398, 406, 406, 414, 414, 430, 430, 431, 431, 443, 443, 452, 452, 458, 458, 465, 465, 469, 469, 489, 489, 504, 504, 512, 512, 519, 519, 528, 528, 580, 580, 583, 583, 587, 587, 596, 596], "q = (1/2, 1/2, 0)": [46, 46, 46, 46, 51, 51, 51, 51, 84, 84, 84, 84, 114, 114, 114, 114, 122, 122, 122, 122, 128, 128, 128, 128, 135, 135, 135, 135, 146, 146, 146, 146, 156, 156, 156, 156, 179, 179, 179, 179, 187, 187, 187, 187, 205, 205, 205, 205, 245, 245, 245, 245, 273, 273, 273, 273, 295, 295, 295, 295, 310, 310, 310, 310, 355, 355, 355, 355, 396, 396, 396, 396, 409, 409, 409, 409, 431, 431, 431, 431, 450, 450, 450, 450, 464, 464, 464, 464, 474, 474, 474, 474, 511, 511, 511, 511, 520, 520, 520, 520, 584, 584, 584, 584, 591, 591, 591, 591], "q = (1/2, 1/2, 1/2)": [46, 46, 46, 46, 51, 51, 51, 51, 84, 84, 84, 84, 113, 113, 113, 113, 123, 123, 123, 123, 128, 128, 128, 128, 136, 136, 136, 136, 144, 144, 144, 144, 156, 156, 156, 156, 179, 179, 179, 179, 187, 187, 187, 187, 205, 205, 205, 205, 245, 245, 245, 245, 273, 273, 273, 273, 295, 295, 295, 295, 310, 310, 310, 310, 355, 355, 355, 355, 395, 395, 395, 395, 409, 409, 409, 409, 431, 431, 431, 431, 450, 450, 450, 450, 464, 464, 464, 464, 474, 474, 474, 474, 511, 511, 511, 511, 520, 520, 520, 520, 584, 584, 584, 584, 591, 591, 591, 591]}, "dispersion_cm-1": {"(ζ, 0, 0)": {"ζ = 0": [0, 0, 0, 21, 37, 39, 41, 45, 46, 51, 55, 57, 57, 59, 68, 69, 70, "…", 582, 623, 625, 628, 639], "ζ = 1/4*": [16, 17, 32, 38, 39, 39, 41, 46, 47, 48, 50, 58, 58, 60, 67, "…", 580, 623, 627, 627, 636], "ζ = 1/2": [32, 32, 32, 32, 40, 40, 45, 45, 53, 53, 59, 59, 61, 61, 63, 63, 73, 73, 74, 74, 80, 80, 81, 81, 92, 92, 93, 93, 106, 106, "…", 534, 534, 564, 564, 576, 576, 625, 625, 631, 631]}, "(0, ζ, 0)": {"ζ = 0": [0, 0, 0, 21, 37, 39, 41, 45, 48, 51, 55, 57, 57, 59, 68, 69, 70, "…", 578, 623, 623, 628, 639], "ζ = 1/4*": [40, 40, 49, 53, 54, 57, 60, 62, 66, 77, 77, 83, 85, 85, 89, "…", 582, 585, 603, 603, 603, 604], "ζ = 1/2": [45, 45, 46, 46, 50, 50, 52, 52, 77, 77, 90, 90, 110, 110, 113, 113, 118, 118, 122, 122, 129, 129, 132, 132, 134, 134, 136, 136, 145, 145, "…", 528, 528, 580, 580, 583, 583, 587, 587, 596, 596]}, "(0, 0, ζ)": {"ζ = 0": [0, 0, 0, 21, 37, 39, 41, 45, 46, 51, 55, 57, 57, 59, 68, 69, 70, "…", 581, 623, 623, 637, 639], "ζ = 1/4*": [10, 12, 20, 25, 33, 40, 41, 44, 46, 49, 51, 56, 61, 63, 68, "…", 580, 623, 623, 637, 639], "ζ = 1/2": [18, 18, 24, 24, 41, 41, 42, 42, 47, 47, 49, 49, 65, 65, 67, 67, 71, 71, 73, 73, 77, 77, 82, 82, 86, 86, 92, 92, 106, 106, "…", 541, 541, 553, 553, 579, 579, 623, 623, 638, 638]}}, "density_of_states": {"bin_width_cm-1": 40, "percent_of_modes": [1, 12, 11, 11, 8, 5, 4, 6, 6, 4, 8, 8, 6, 3, 5, 2]}, "mean_frequency_cm-1": 283, "mean_frequency_by_element_cm-1": {"Cs": 77, "In": 167, "O": 394}, "debye_temperature_of_the_mean_frequency_K": 543, "widest_gap_cm-1": 0, "zero_point_energy_meV_per_atom": 52.6, "vibrational_free_energy_meV_per_atom": {"50 K": 52, "100 K": 49, "200 K": 35, "298 K": 13, "600 K": -95, "1000 K": -294}, "vibrational_entropy_J_per_K_mol_atoms": {"50 K": 3.1, "100 K": 8.5, "200 K": 18.1, "298 K": 25.8, "600 K": 41.5, "1000 K": 53.8}, "isochoric_heat_capacity_J_per_K_mol_atoms": {"50 K": 5.3, "100 K": 10.6, "200 K": 17.4, "298 K": 20.7, "600 K": 23.7, "1000 K": 24.5}, "isochoric_specific_heat_at_298_K_J_per_g_K": 0.334, "mean_on_site_force_constant_N_per_m": {"Cs": 58, "In": 261, "O": 164}, "rms_displacement_along_one_axis_at_298_K_Å": {"Cs": 0.126, "In": 0.082, "O": 0.096}, "rms_displacement_along_one_axis_at_0_K_Å": {"Cs": 0.045, "In": 0.035, "O": 0.058}, "rms_displacement_by_axis_at_298_K_Å": {"Cs": {"a": 0.14, "b": 0.096, "c": 0.136}, "In": {"a": 0.089, "b": 0.073, "c": 0.083}, "O": {"a": 0.102, "b": 0.089, "c": 0.097}}}, "ground_state": {"method": "r²SCAN", "program": "dft", "energy_above_hull_meV_per_atom": 0, "magnetic_order": "none"}, "notes_on_the_results": {"notes": ["The optical frequencies at Γ are without the shift of the longitudinal modes, which takes none above the highest.", "The zone's boundary is listed only where a wave doubles the cell. The softest mode there has 60% of its kinetic energy on In, 26% on Cs and 15% on O, and moves the atoms mostly along a. O moves furthest.", "The spectrum has no gap wider than 6 cm⁻¹."]}, "run_times": {"this_property": ["r²SCAN single point, 149 runs: from 33 s (36 atoms, 64 k-points) to 2.9 min (72 atoms, 32 k-points) on 16 vCPUs, summing to 3.6 h.", "r²SCAN DFPT permittivity and Born charges with their ground state (36 atoms, 24 k-points, further k-points of its own for the field's response): 3.1 min on 16 vCPUs (Intel Xeon).", "phonopy, phonon spectrum and thermal properties from given force constants (36 atoms): 7 s on 4 vCPUs (AMD EPYC).", "phonopy, phonon density of states from given force constants (36 atoms): 3 s on 4 vCPUs (AMD EPYC).", "phonopy, phonon dispersion from given force constants (36 atoms): 2 s on 4 vCPUs (AMD EPYC).", "Together these used 59 vCPU-hours."]}}